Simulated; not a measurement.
{"formula": "C5H7N5O6", "space_group": "P-1", "property": "effective masses", "method": {"name": "r²SCAN+rVV10 without spin–orbit coupling or phonons, as the bare bands' conductivity masses, averaged over each edge's carriers at 300 K", "program": "The DFT code and BoltzTraP2 26.3.1"}, "notes": ["A carrier's mass is the harmonic mean over directions.", "The distance to the next band is the least at one k-point, among the states within 0.1 eV of the edge.", "Coordinates of k are in the reciprocal axes of the conventional cell.", "The remaining notes are on the crystal's structure and ground state.", "In a crystal of molecules, the gap in r²SCAN+rVV10 was typically 35 to 45% narrower than by G₀W₀ in our tests."], "caution": "Some of these results are doubtful; see the notes after them.", "structure": {"cell": {"a": 4.855, "b": 7.303, "c": 11.969, "alpha": 81.89, "beta": 79.07, "gamma": 74.49}, "sites": [["C", "2i", 0.0063, 0.219, 0.1571], ["C", "2i", 0.0819, 0.994, 0.2962], ["C", "2i", 0.0904, 0.0531, 0.7682], ["C", "2i", 0.1181, 0.3312, 0.6457], ["C", "2i", 0.1676, 0.8779, 0.3956], ["H", "2i", 0.0092, 0.3476, 0.1013], ["H", "2i", 0.1047, 0.628, 0.4885], ["H", "2i", 0.2582, 0.8946, 0.9206], ["H", "2i", 0.2603, 0.2364, 0.2828], ["H", "2i", 0.3048, 0.2621, 0.7908], ["H", "2i", 0.4622, 0.5999, 0.6563], ["H", "2i", 0.4845, 0.7838, 0.5755], ["O", "2i", 0.2089, 0.4758, 0.6164], ["O", "2i", 0.209, 0.6044, 0.0541], ["O", "2i", 0.3221, 0.9099, 0.4571], ["O", "2i", 0.4503, 0.8218, 0.0348], ["O", "2i", 0.4378, 0.2985, 0.3602], ["O", "2i", 0.5037, 0.4036, 0.8261], ["N", "2i", 0.0557, 0.7187, 0.4167], ["N", "2i", 0.1355, 0.9113, 0.8552], ["N", "2i", 0.1387, 0.1644, 0.2471], ["N", "2i", 0.187, 0.2138, 0.7421], ["N", "2i", 0.3846, 0.6724, 0.087]], "relaxed_in": "r²SCAN+rVV10", "starting_structure": "a measured one from the Crystallography Open Database"}, "values": {"electron_mass_mₑ": 1.8, "electron_masses_by_direction_mₑ": {"at 11° from [1−11]": 1.3, "at 14° from the normal to the bc plane": 1.7, "at 16° from b": 4.0}, "electron_density_of_states_mass_mₑ": 2.0, "effective_density_of_conduction_states_at_300_K_per_cm3": 7e+19, "conduction_bottom_at": "zone-boundary point k = (0.5, 0.5, 0.5)", "distance_to_the_next_conduction_band_eV": 0.23, "hole_mass_mₑ": 6.7, "hole_masses_by_direction_mₑ": {"at 17° from b": 3.9, "at 19° from the normal to the ab plane": 6.7, "at 17° from the normal to the bc plane": 26}, "hole_density_of_states_mass_mₑ": 6.4, "effective_density_of_valence_states_at_300_K_per_cm3": 4.1e+20, "valence_top_at": "zone-boundary point k = (0.5, 0.5, 0.5)", "distance_to_the_next_valence_band_eV": 0.03}, "ground_state": {"method": "r²SCAN+rVV10", "program": "dft", "energy_above_hull_meV_per_atom": 254, "magnetic_order": "none"}, "notes_on_the_results": {"notes": ["The remaining notes are on the crystal's structure and ground state.", "Its volume ends 8% smaller than in the measured structure from which it began. The calculation leaves out thermal and zero-point expansion."], "on_the_method": {"known_error": "We have no test on crystals of molecules or on bands as narrow as its holes', whose masses depend strongly on the functional, and whose real carriers often hop as small polarons."}}, "run_times": {"this_property": ["r²SCAN+rVV10 single point with band energies, 5 runs (46 atoms, 24 k-points): from 15 s (bands at 82 k-points) to 34 s (bands at 320 k-points) on 16 vCPUs (AMD EPYC), summing to 2.0 min.", "BoltzTraP2, band interpolation and Boltzmann transport (46 atoms, 6 bands, 443 irreducible k-points): 9 s on 4 vCPUs (AMD EPYC).", "Together these used 32 vCPU-minutes."]}}